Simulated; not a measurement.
{"formula": "Cs3Pb2PaO6", "space_group": "P-3m1", "property": "spin–orbit splittings at the band edges", "method": {"name": "r²SCAN with spin–orbit coupling", "program": "dft", "known_error": "In our tests on 11 semiconductors with no atom heavier than tellurium, r²SCAN's split-off energies were typically 5% under the measured ones (in Carrier and Wei, arXiv:cond-mat/0403409), while its gaps are usually too narrow, and its spin splittings have had only one test against measurement (Sakano et al., arXiv:1205.3005)."}, "notes": ["The bands, and so the gap, were made self-consistent with spin–orbit coupling, with no atom moved.", "The crystal has an inversion, which with time reversal keeps every level twofold, so no band's spins are split.", "Coordinates of k are in the reciprocal axes of the conventional cell.", "The remaining notes are on the crystal's structure and ground state.", "Few compounds of Pa have been made, so a missing competing phase is likelier than usual.", "Where empty 5f levels set the gap, that in r²SCAN can be far narrower than a hybrid functional's, and we haven't tested it against measurement.", "With spin–orbit coupling a gap in r²SCAN is usually too narrow, so it needn't be nearer the real one than the gap without."], "values": {"r²SCAN_gap_without_the_coupling_eV": 3.04, "r²SCAN_gap_with_the_coupling_eV": 2.92, "valence_top_at": "near k = (0.01, 0.43, 0.42)", "conduction_bottom_at": "L", "valence_spin_splitting_meV": 0, "valence_spin_splitting_coefficient_α_eV_Å": 0, "conduction_spin_splitting_meV": 0, "conduction_spin_splitting_coefficient_α_eV_Å": 0}, "structure": {"cell": {"a": 6.372, "c": 7.892}, "sites": [["Cs", "1a", 0, 0, 0], ["Cs", "2d", "1/3", "2/3", 0.3365], ["Pb", "2d", "1/3", "2/3", 0.7992], ["Pa", "1b", 0, 0, 0.5], ["O", "6i", 0.1622, 0.8378, 0.6598]], "relaxed_in": "r²SCAN", "starting_structure": "a calculated one from the Alexandria database"}, "ground_state": {"method": "r²SCAN", "program": "dft", "energy_above_hull_meV_per_atom": 0, "magnetic_order": "none"}, "notes_on_the_results": {"notes": ["Without the coupling, neither edge is a threefold level that lies clear of the other bands, so no split-off energy is given."]}, "run_times": {"this_property": ["r²SCAN+SOC single point with band energies (12 atoms, 36 k-points, with a search for the band edges over many further k-points): 10 s on 16 vCPUs (Intel Xeon)."]}}